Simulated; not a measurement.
{"formula": "K2TiBr4Cl2", "space_group": "C2/m", "property": "band gap under pressure", "method": {"name": "r²SCAN+rVV10, from cells of slightly less and more volume with the shape and atoms relaxed, at 0 K", "program": "dft", "known_error": "In our tests of r²SCAN on nine mostly stiff crystals without moments, the gap's dE/d ln V was on average 1.0 eV from the measured one and its dE/dP 7 meV per GPa, though a soft crystal's error per GPa can be many times that."}, "notes": ["The remaining notes are on the crystal's structure and ground state.", "The gap of a halide in r²SCAN+rVV10 is typically 25 to 35% too narrow, by our tests."], "caution": "Some of these results are doubtful; see the notes after them.", "values": {"gap_slope_with_pressure_meV_per_GPa": -21.4, "gap_slope_with_log_volume_eV": 0.39, "least_direct_gap_slope_with_log_volume_eV": 0.42, "hydrostatic_bulk_modulus_GPa": 18.4}, "structure": {"cell": {"a": 12.115, "b": 7.251, "c": 7.378, "beta": 127.87}, "sites": [["K", "4i", 0.2482, 0, 0.7705], ["Ti", "2a", 0, 0, 0], ["Br", "8j", 0.0286, 0.2448, 0.2688], ["Cl", "4i", 0.2399, 0, 0.1926]], "relaxed_in": "r²SCAN+rVV10", "starting_structure": "a calculated one from the Alexandria database"}, "ground_state": {"method": "r²SCAN+rVV10", "program": "dft", "energy_above_hull_meV_per_atom": 1, "band_gap_eV": 1.73, "magnetic_order": "none"}, "notes_on_the_results": {"notes": ["With 2% less and more volume (steps of 0.02 in ln V), and the shape and atoms relaxed, the pressure changes by +0.39 and −0.35 GPa, which is a bulk modulus of 18.4 GPa. Each 1% of volume changes a by 0.35%, b by 0.30% and c by 0.26%, and the angles too.", "The r²SCAN+rVV10 gap changes by −8 meV when squeezed and by +8 meV when stretched, so dE/d ln V is 0.39 eV and dE/dP is −21.4 meV per GPa.", "The least direct gap changes by −9 meV when squeezed and by +8 meV when stretched, so its dE/d ln V is 0.42 eV and its dE/dP is −22.6 meV per GPa.", "Its elastic constants didn't settle whether the structure is mechanically stable, and these results are for it with its symmetry kept.", "A slope of under 1 eV in the volume is within the method's error, so even its sign is unsure."]}, "run_times": {"this_property": ["r²SCAN+rVV10 relaxation in a fixed cell, 9 runs (9 atoms, 144 k-points): from 5 s (1 step) to 26 s (5 steps) on 16 vCPUs (Intel Xeon), summing to 2.0 min.", "r²SCAN+rVV10 single point with band energies, 3 runs (9 atoms, 45 k-points): from 19 s (bands at 24 k-points) to 25 s (bands at 50 k-points) on 4 vCPUs (Intel Xeon), summing to 64 s.", "Together these used 37 vCPU-minutes."]}}